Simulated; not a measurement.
{"formula": "AgCu4(AsO4)3", "space_group": "C2/c", "property": "orbital make-up of the electronic states", "method": {"name": "r²SCAN+U (U = 3 eV on Cu), with Löwdin's projections of the states", "program": "our DFT code", "known_error": "In our tests on eleven compounds of Cr to Ni, VASP's U, which acts on other orbitals than our DFT code's, gave the d states 1 to 9 points more of the valence edge, in one made the lowest empty state another band's, and moved the d states' centre up by up to 0.4 eV and the anion's p down by up to 0.6 in the five where those were compared, while another choice of orbitals often changes a share by 10 to 60% of itself."}, "notes": ["Our DFT code projects the states on free atoms' orbitals, made orthogonal by Löwdin's method, and our own script averages over energy, so counts and shares are approximate.", "A shell's centre is the mean energy of the middle 80% of its filled states, over all its element's atoms, and its marks are the means around their 10% and 90% points. Its count includes its share of the bonds, so a formally empty shell has one too.", "What a shell has below the lowest energy that is counted, as in the 2s bands of N, O and F, is left out, so its count can be short.", "Energies are from the valence-band top, and states are counted down to −12 eV, or −17 for As 4s. A shell may have gaps between its marks, so its centre is a mean and needn't be a level. Weight in a distant band can pull a mark far out, and the centre too.", "The U lowers the filled states of the shell that it acts on and raises the empty ones, so these figures depend on its size.", "The shares of the highest filled and the lowest empty state are means over any states that are degenerate with them. Those within 0.3 eV can differ, since a flatter band nearby can outweigh that state.", "The rest of the states lies in shells that aren't named, such as most elements' outer s, or in no orbital, as between the atoms. Most metals' empty p shells aren't projected on, so their neighbours' counts and shares take in part of that weight.", "The remaining notes are on the crystal's structure and ground state.", "In our tests on ten oxides and oxychlorides of divalent Cu, the gap in r²SCAN with a U missed measured ones by 0.4 eV on average, and was from 1.0 too narrow to 0.4 too wide.", "r²SCAN+U can choose the wrong magnetic order, or give one to a crystal that really has none.", "Where Cu is beyond divalent, the gap and the moments can be false: r²SCAN with a U gave both to LaCuO₃, whose films are paramagnetic metals (Wang et al., arXiv:2504.07369, 2025)."], "caution": "The crystal's structure or ground state is in some doubt; see the notes after the results.", "structure": {"cell": {"a": 12.079, "b": 12.448, "c": 7.308, "beta": 118.09}, "sites": [["Ag", "4e", 0, 0.0113, 0.25], ["Cu", "4e", 0, 0.4955, 0.25], ["Cu", "4e", 0, 0.7351, 0.25], ["Cu", "8f", 0.2203, 0.1571, 0.6384], ["As", "4e", 0, 0.2767, 0.25], ["As", "8f", 0.2276, 0.1185, 0.1202], ["O", "8f", 0.044, 0.2033, 0.4657], ["O", "8f", 0.1033, 0.3768, 0.2582], ["O", "8f", 0.1175, 0.3887, 0.8251], ["O", "8f", 0.1459, 0.1684, 0.8774], ["O", "8f", 0.1686, 0.0048, 0.6175], ["O", "8f", 0.2215, 0.1929, 0.3074]], "relaxed_in": "r²SCAN+U (U = 3 eV on Cu)", "starting_structure": "a measured one from the Crystallography Open Database"}, "values": {"filled_shells": {"Ag 4d": {"electrons_per_atom": 9.9, "centre_eV": -1.01, "lower_mark_eV": -2.6, "upper_mark_eV": -0.2}, "Cu 3d": {"electrons_per_atom": 9.2, "centre_eV": -3.8, "lower_mark_eV": -6.0, "upper_mark_eV": -1.8}, "As 4s": {"electrons_per_atom": 0.5, "centre_eV": -9.6, "lower_mark_eV": -10.0, "upper_mark_eV": -6.6}, "As 4p": {"electrons_per_atom": 1.2, "centre_eV": -5.7, "lower_mark_eV": -7.2, "upper_mark_eV": -2.8}, "O 2p": {"electrons_per_atom": 5.0, "centre_eV": -3.59, "lower_mark_eV": -7.2, "upper_mark_eV": -1.2}}, "shares_within_0.3_eV_of_the_valence_band_top_percent": {"Ag 4d": 63, "O 2p": 32, "Cu 3d": 2, "As 4p": 1, "the rest": 2}, "shares_within_0.3_eV_of_the_conduction_band_bottom_percent": {"Cu 3d": 68, "O 2p": 24, "As 4p": 2, "As 4s": 1, "the rest": 6}, "shares_of_the_highest_filled_state_percent": {"Ag 4d": 60, "O 2p": 36, "Cu 3d": 2, "the rest": 1}, "shares_of_the_lowest_empty_state_percent": {"Cu 3d": 70, "O 2p": 21, "As 4p": 2, "As 4s": 1, "the rest": 5}}, "ground_state": {"method": "r²SCAN+U", "program": "our DFT code", "energy_above_hull_meV_per_atom": 0, "magnetic_order": "antiferromagnetic"}, "notes_on_the_results": {"notes": ["The remaining notes are on the crystal's structure and ground state.", "The electrons with a U may settle in several states, and this is the lowest that a search found in this cell."]}, "run_times": {"this_property": ["Our DFT code, r²SCAN+U single point with density of states (80 atoms, 36 k-points, 240-point k-mesh for the density of states, spin-polarised): 15 min on 16 vCPUs (AMD EPYC)."]}}